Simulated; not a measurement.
{"property": "capture of carriers at a defect's level", "host": "α-quartz SiO₂", "formula": "SiO2", "space_group": "P3_221", "defect": "As on a site of Si next to a vacancy of O", "symbol": "As_Si–v_O", "level": "(+1/0)", "method": "Every value is calculated by DFT, and not measured, in our plane-wave PAW DFT code. Each is under its method's name: the screened hybrid HSE06; DD-r²SCAN, which is r²SCAN with a share of 1/ε∞ = 0.417 of unscreened exact exchange; the middle-range hybrid HISS; or plain r²SCAN, whose gap is too narrow. The cell has 144 sites, on r²SCAN's lattice, with one mean-value k-point and smooth cutoffs centred on 510 eV (HSE06 and HISS) and 540 eV (DD-r²SCAN and r²SCAN). Each charge's start came from a search of many sites, shapes and spins in r²SCAN and HSE06, on an earlier build. HSE06 relaxed those starts. To find two states that a downhill path joins, one charge's structure is then given the other charge and relaxed. Each method relaxed both states at those spins, and followed each along the line through the minima, with closed shells kept unpolarised. Lower electronic states were searched for at both minima's structures, and not at the other points. The points take a looser SCF tolerance than the default, which moved a test's energy by under 0.2 meV. Where the carrier leaves its orbital on the defect, the difference of the two curves is extended as a straight line. Levels have Kumagai and Oba's correction (Phys. Rev. B 89, 195205), and count from that method's own band edges. The ions beyond the cell are added, as a second vibration that a point charge displaces, to the relaxation energies, Huang–Rhys factors, light, barriers and cross-sections. Cross-sections follow Alkauskas, Yan and Van de Walle (Phys. Rev. B 90, 075202), on each method's anharmonic curves. All take HSE06's electron–phonon coupling with the bands within 26 meV of the edge, uncorrected for the cell's charge, and a point charge's Sommerfeld factor at HSE06's harmonic mean mass. That analysis is by our own code. There is no spin–orbit coupling, dispersion term, vibrational entropy or narrowing of the gap by vibrations.", "lab_check": {"result": "This kind missed most of the marks that were set before it was compared with measurements. Only its levels passed. The figures are HSE06's, mostly for Si, Ge and GaN, and no gate oxide or silicon nitride was checked.", "levels": "Passed in HSE06 and DD-r²SCAN, and missed in the other two. 55 of 57 were found, and missed by 0.13 eV on average (10% of the gap), and by up to 0.67. DD-r²SCAN's missed by 0.13, HISS's by 0.18 and r²SCAN's by 0.28. Differences within a host missed by 0.14 eV, which is 90% of their mean size, though those over 0.2 eV had the right sign in 93% of pairs. The only three in oxides (Ga₂O₃ and ZnO) were all about 0.4 eV too shallow (34 to 71% of their depth). HSE06's gaps of GaN and AlN are 8% too narrow, and the other hybrids' 5 to 16% too wide. Oxides' gaps may be further off.", "relaxation_energies": "Missed. 20 were too large by 0.17 eV on average (53% of the measured mean), as an offset and not a factor, and the other hybrids' were larger still. In GaN about 0.07 eV of that comes from how the measured ones are defined. Changes within a host were good to 28%, and those over 0.1 eV had the right sign in 96% of pairs. Ten phonon energies were 37% too low, largely as they leave out the ions beyond the cell.", "light": "Missed. All 16 energies were too low, by 0.45 eV on average (17%; DD-r²SCAN's missed by 12% and HISS's by 11%) and by up to 1.3 in ZnO, though changes over 0.2 eV within a host all had the right sign. Ten widths in GaN were within 11% on average, but their order was unreliable.", "cross_sections": "Missed badly. 30 of 44 got a value. The 16 that release under three times their relaxation energy were off by a median factor of 10, and by up to 10⁵. The other 14 were off by a median factor of about 6,000, and by up to 10¹⁰ or more, nearly all too low, as were all 7 at attractive centres.", "barriers": "Missed. The cross-sections' own had a value for only 11, which missed by 0.02 eV on average, or as much as their size. Of the 16 classical barriers on the curves, 8 were under 0.1 eV, and the rest were 0.12 to 2.3 eV. So a high barrier or a small cross-section here doesn't show that the real capture is slow."}, "known_error": "A random sample, of 69 levels of 25 defects, was repeated in HSE06 in a cell about twice as large, at one k-point. In gaps over 2 eV the levels moved by 0.3% of the gap on average, the relaxation energies by 1.5% of their mean and the barriers by 5% of theirs. In narrower gaps those were 1.3%, 7% and 27%, the last mostly in a few cases. Cross-sections typically moved under twofold, but at worst by over 10⁵ (in Ge). By the later, fuller set of those repeats, about one in nine distances between the minima, and one in seven Huang–Rhys factors, moved by 10% or more. Searching 26 crossings in all coordinates changed their barriers by about 20% of their mean, and lowered 5 by over 0.1 eV. In a small cell, VASP's HSE06 repeated 172 sums of the two relaxation energies to 0.3% of their mean in the wider gaps, and to 0.5% in the narrower. In one more it ended in another electronic state, and was 55% higher. A barrier that rests on an extended curve is rough. Searching 61 defects again, with three times the random moves, found a lower state at 7 of their 183 stable charges (4%).", "definitions": "Q is the mass-weighted distance along the straight line from the higher charge's minimum (x = 0) to the lower's (x = 1). A charge's relaxation energy is its energy at the other's structure above its own minimum. Its phonon energy is from the cell's curvature along Q about that minimum, and its Huang–Rhys factor counts the phonons in its relaxation. A barrier on the curves is the least classical energy at which the two states meet, with the carrier at its band's edge. Tunnelling or a crossing off the line can make a real activation energy far lower, and a repulsive centre's field adds to it. Marcus's is (released − λ)²/4λ, for the mean relaxation energy λ, where the two are within twofold. A capture is inverted if it releases more than the final charge's relaxation energy. Light's energies are vertical ones, between the level and that band's edge. They're given where they lie in the gap and both charges keep the carrier on the defect, and don't show that it glows. A width is at half height, for a Gaussian. It takes one vibration along the line for all those in the cell, and so is narrower than they would give wherever soft and stiff ones both take part. A cross-section is for direct capture by many phonons alone, into one final structure, and is the coefficient over √(3kT/m), with the density-of-states mass. It leaves out capture through excited or hydrogen-like states, other vibrations, Auger capture and light, so a real one can be far larger. The carrier is taken to be in its band, though many oxides trap holes by themselves. A host's atom between the sites, with an empty site beside it, has sometimes just swung aside by about 1 Å, with its bonds whole. A small v is a vacancy.", "notes_with_values_in_HSE06_unless_they_name_another_method": ["Some of these results are doubtful; see the notes after them."], "band_gap_eV": {"HSE06": 7.82, "DD-r²SCAN": 10.58, "HISS": 8.97, "r²SCAN": 6.61}, "level_above_valence_band_eV": {"HSE06": 4.52, "DD-r²SCAN": 6.24, "HISS": 5.33, "r²SCAN": 3.53}, "distance_between_the_minima_u½Å": {"HSE06": 6.45, "DD-r²SCAN": 7.2, "HISS": 7.0, "r²SCAN": 6.25}, "longest_move_of_an_atom_Å": {"HSE06": 0.55, "DD-r²SCAN": 0.6, "HISS": 0.58, "r²SCAN": 0.54}, "part_of_each_relaxation_energy_from_ions_beyond_the_cell_eV": 0.33, "states": [{"charge": 1, "net_spin_μB": 0, "structure_in_HSE06": "One As lies 0.33 Å from a 4-fold site of Si, with 3 O at 1.71 to 1.72 Å. A 2-fold site of O is empty, 1.30 Å from the As.", "relaxation_energy_eV": {"HSE06": 1.83, "DD-r²SCAN": 2.05, "HISS": 2.02, "r²SCAN": 1.7}, "phonon_energy_meV": {"HSE06": 19, "DD-r²SCAN": 19, "HISS": 19, "r²SCAN": 19}, "Huang_Rhys_factor": {"HSE06": 81.0, "DD-r²SCAN": 91.0, "HISS": 90.0, "r²SCAN": 75.0}}, {"charge": 0, "net_spin_μB": 1, "structure_in_HSE06": "One As lies 0.35 Å from a 4-fold site of Si, with 3 O at 1.77 to 1.78 Å. A 2-fold site of O is empty, 1.34 Å from the As.", "relaxation_energy_eV": {"HSE06": 2.0, "DD-r²SCAN": 2.32, "HISS": 2.27, "r²SCAN": 1.9}, "phonon_energy_meV": {"HSE06": 21, "DD-r²SCAN": 20, "HISS": 20, "r²SCAN": 21}, "Huang_Rhys_factor": {"HSE06": 83.0, "DD-r²SCAN": 100.0, "HISS": 97.0, "r²SCAN": 78.0}}], "electron_capture": {"reaction": "As_Si–v_O(+1) + e⁻ → As_Si–v_O(0)", "centre": "attractive", "energy_released_eV": {"HSE06": 3.3, "DD-r²SCAN": 4.34, "HISS": 3.64, "r²SCAN": 3.08}, "barrier_rests_on_an_extended_curve_in": "HSE06, DD-r²SCAN and r²SCAN", "barrier_on_the_curves_eV": {"HSE06": "0.2 to 0.5, by where the extension begins", "DD-r²SCAN": "0.6 to 1.5, by where the extension begins", "HISS": "not found, as the level stops moving", "r²SCAN": "0.2 to 0.4, by where the extension begins"}, "Marcus's_barrier_eV": {"HSE06": 0.25, "DD-r²SCAN": 0.54, "HISS": 0.26, "r²SCAN": 0.23}, "emitted_light_eV": {"HSE06": 1.29, "DD-r²SCAN": 2.03, "HISS": 1.38, "r²SCAN": 1.18}, "its_width_at_0_K_eV": {"HSE06": 0.58, "DD-r²SCAN": 0.6, "HISS": 0.59, "r²SCAN": 0.57}, "absorbed_light_that_frees_the_carrier_eV": {"HSE06": 5.13, "DD-r²SCAN": 6.39, "HISS": 5.66, "r²SCAN": 4.78}, "no_cross_section": "The curves give none."}, "hole_capture": {"reaction": "As_Si–v_O(0) + h⁺ → As_Si–v_O(+1)", "centre": "neutral", "energy_released_eV": {"HSE06": 4.52, "DD-r²SCAN": 6.24, "HISS": 5.33, "r²SCAN": 3.53}, "barrier_on_the_curves_eV": {"DD-r²SCAN": "over 2.5", "HISS": "over 2.5"}, "Marcus's_barrier_eV": {"HSE06": 0.89, "DD-r²SCAN": 1.89, "HISS": 1.18, "r²SCAN": 0.42}, "emitted_light_eV": {"HSE06": 2.69, "DD-r²SCAN": 4.19, "HISS": 3.31, "r²SCAN": 1.83}, "its_width_at_0_K_eV": {"HSE06": 0.58, "DD-r²SCAN": 0.59, "HISS": 0.59, "r²SCAN": 0.57}, "absorbed_light_that_frees_the_carrier_eV": {"HSE06": 6.53, "DD-r²SCAN": 8.56, "HISS": 7.6, "r²SCAN": 5.42}, "direct_multiphonon_cross_section_at_300_K_cm²": {"HSE06": "under 1e-24", "DD-r²SCAN": "under 1e-24", "HISS": "under 1e-24", "r²SCAN": 6.7e-21}, "in_HSE06": {"coupling_eV_per_u½Å": 0.0067, "coupling_taken_at": "As_Si–v_O(+1)", "Sommerfeld_factor_at_300_K": 1.0}}, "agreement_between_methods": {"the_level_lies": {"in the gap's upper half": "HSE06, DD-r²SCAN, HISS and r²SCAN"}, "the_electron's_capture_is": {"inverted": "HSE06, DD-r²SCAN, HISS and r²SCAN"}, "the_hole's_capture_is": {"inverted": "HSE06, DD-r²SCAN, HISS and r²SCAN"}, "range_of_λ_among_the_hybrids_as_percent_of_its_mean": 13}, "atoms_in_HSE06": {"orbital_that_takes_the_carrier": "By Löwdin's projections at x = 0.4 and one k-point, which can make like atoms differ, it has 41% on Si1 (mostly s), 24% on As1 (mostly s), 8% on O2 (mostly p) and 6% on O6 (mostly p), and 1% on the half of the atoms that is furthest from the defect.", "bonds_and_near_distances_that_change_most_Å_from_+1_to_0": ["Si1–As1 2.644 → 2.946", "O2–As1 1.709 → 1.774", "O3–As1 1.717 → 1.779", "O1–As1 1.709 → 1.769", "Si2–O2 1.659 → 1.602", "Si1–O4 1.567 → 1.620", "Si1–O5 1.580 → 1.626"], "shortest_distances_between_a_vacancy's_neighbours_Å": ["Si–As 2.64 → 2.95 (3.06 in the perfect crystal)"], "columns": "atom | place at x = 0, in Å from the defect's middle | move to x = 1, in Å | moments at x = 0 and 1, in μB | Bader charges likewise", "nearest_atoms": ["As1 | 0.21 -0.58 0.22 | 0.19 0.10 0.12 | 0.00 0.20 | 1.95 1.91", "Si1 | -1.07 1.10 -1.37 | -0.22 0.03 -0.08 | 0.00 0.46 | 3.17 2.58", "O1 | 0.35 -1.93 -0.81 | -0.01 0.11 0.00 | 0.00 0.00 | -1.45 -1.48", "O2 | 1.73 -0.41 0.97 | 0.27 -0.48 -0.01 | 0.00 0.07 | -1.44 -1.49", "O3 | -0.71 -1.24 1.51 | 0.08 -0.02 0.06 | 0.00 0.01 | -1.43 -1.47", "O4 | -1.82 2.08 -0.41 | -0.34 0.22 -0.33 | 0.00 0.06 | -1.67 -1.68", "O5 | -0.06 1.76 -2.40 | -0.16 0.04 -0.09 | 0.00 0.04 | -1.66 -1.68", "O6 | -1.96 -0.06 -1.96 | -0.33 0.20 -0.28 | 0.00 0.07 | -1.66 -1.67", "Si2 | 2.70 -1.00 2.19 | 0.20 -0.21 0.07 | 0.00 0.01 | 3.35 3.34"]}, "curves_in_HSE06": {"columns": "x | Q in u½Å | the cell's energy in eV above its own minimum, of As_Si–v_O(+1) | of As_Si–v_O(0). Brackets mark a point that the curve leaves out, as one charge's electrons are changing their state there or before it, and a dash one that wasn't obtained.", "points": ["-1.02 | -6.56 | 2.624 | –", "-0.78 | -5.02 | 1.427 | –", "-0.54 | -3.47 | 0.631 | (3.140)", "-0.29 | -1.87 | 0.168 | (2.436)", "0.00 | 0.00 | 0.000 | 1.672", "0.20 | 1.29 | 0.069 | 1.145", "0.40 | 2.58 | 0.262 | 0.680", "0.60 | 3.87 | 0.565 | 0.317", "0.80 | 5.16 | 0.976 | 0.083", "1.00 | 6.45 | 1.497 | 0.000", "1.26 | 8.14 | 2.368 | 0.157", "1.51 | 9.72 | 3.404 | 0.617", "1.75 | 11.30 | 4.685 | 1.416", "2.00 | 12.91 | 6.276 | 2.615"]}, "host_crystal": {"primitive_cell_Å": ["4.9192 0.0000 0.0000", "-2.4596 4.2602 0.0000", "0.0000 0.0000 5.4160"], "supercell_matrix": [[-2, 1, 0], [-2, -3, 0], [2, 1, 2]], "nearest_image_Å": 13, "means_over_directions_in_r²SCAN": {"optical_permittivity": 2.4, "static_permittivity": 4.5, "mean_longitudinal_optical_phonon_meV": 124}, "masses_of_one_band_and_valley_in_HSE06": {"electron": {"density_of_states": 0.49, "harmonic_mean": 0.49}, "hole": {"density_of_states": 4.2, "harmonic_mean": 3.0}}}, "notes_on_the_results": {"notes_with_values_in_HSE06_unless_they_name_another_method": ["This As_Si–v_O(+1) lies 0.46 eV above the lowest that was found at that charge, and so is metastable. The level between the two charges' lowest states is at 4.98 eV from the valence band's edge.", "In HSE06, DD-r²SCAN and r²SCAN the range of the electron's barrier includes an extension from a point at which two orbitals seem to mix, which tends to be too high.", "In DD-r²SCAN an atom moves by over 0.6 Å, so one straight vibration describes the change only roughly.", "In HISS the level stops moving along the line before it reaches the conduction band. An excited state, which an extended curve may follow, or other motions could still take it there, so this doesn't show that electrons are captured slowly.", "In HISS the bound on the hole's barrier holds only on this straight line. Two parabolas with the mean relaxation energy would cross at under half that height, so a bent path may be far lower.", "A level that involves a strongly relaxed state can depend on the cell. "]}, "run_times": ["HSE06 relaxation and search for lower electronic states in our DFT code, 4 runs (143 atoms): 19 to 27 s each on one H100.", "HSE06 in our DFT code: both charges' relaxations, the points of both curves, and the searches for lower electronic states (143 atoms): 159 s on one H100.", "HSE06 relaxation of the perfect supercell, and band edges in the primitive cell, in our DFT code (144 atoms): 15 s on one H200.", "HSE06 electron–phonon couplings with the band edges in our DFT code (143 atoms): 102 s on one H100.", "DD-r²SCAN in our DFT code: both charges' relaxations, the points of both curves, and the searches for lower electronic states (143 atoms): 180 s on one H100.", "DD-r²SCAN relaxation of the perfect supercell, and band edges in the primitive cell, in our DFT code (144 atoms): 14 s on one H200.", "HISS in our DFT code: both charges' relaxations, the points of both curves, and the searches for lower electronic states (143 atoms): 159 s on one H100.", "HISS relaxation of the perfect supercell, and band edges in the primitive cell, in our DFT code (144 atoms): 24 s on one H200.", "r²SCAN in our DFT code: both charges' relaxations, the points of both curves, and the searches for lower electronic states (143 atoms): 533 s on 32 vCPUs (AMD EPYC 9755).", "r²SCAN relaxation of the perfect supercell, and band edges in the primitive cell, in our DFT code (144 atoms): 10 s on 32 vCPUs (AMD EPYC)."]}